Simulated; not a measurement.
{"formula": "Ca3EuBr8", "space_group": "R-3m", "property": "Bader charges", "method": {"name": "r²SCAN+rVV10, with Bader's analysis of the density", "program": "our DFT code", "known_error": "In our tests on over 100 crystals, our DFT code's and VASP's mean charges of an element differed by 0.01 e in the median, and by about 0.3 e at most, in perchlorates, where our DFT code's match a calculation with all the electrons."}, "notes": ["A Bader charge is not an oxidation state: in a salt it's usually smaller, and in an alloy it also counts how the atoms share the space.", "Our own script averages the atoms' charges, and gives any maximum of the density on a bond between two like atoms of a non-metal or metalloid to those atoms.", "The remaining notes are on the crystal's structure and ground state.", "r²SCAN can make the volume of a compound of divalent Eu 5% too small.", "r²SCAN puts europium's filled 4f states too high, so the real gap may be much wider than r²SCAN's.", "r²SCAN+rVV10 can choose the wrong magnetic order, or give one to a crystal that really has none."], "caution": "The crystal's structure or ground state is in some doubt; see the notes after the results.", "values": {"mean_charges_e": {"Ca": 1.57, "Eu": 1.51, "Br": -0.78}, "mean_basin_volumes_Å3": {"Ca": 13.9, "Eu": 20.5, "Br": 41.2}}, "structure": {"cell": {"a": 4.275, "c": 74.897}, "sites": [["Ca", "3a", 0, 0, 0], ["Ca", "6c", 0, 0, 0.0826], ["Eu", "3b", 0, 0, 0.5], ["Br", "6c", 0, 0, 0.1891], ["Br", "6c", 0, 0, 0.2712], ["Br", "6c", 0, 0, 0.3538], ["Br", "6c", 0, 0, 0.4364]], "relaxed_in": "r²SCAN+rVV10", "starting_structure": "a calculated one, made by putting other elements into a structure from the Materials Project or the Crystallography Open Database and relaxing it with the learned potential PET-OMat"}, "ground_state": {"method": "r²SCAN+rVV10", "program": "our DFT code", "energy_above_hull_meV_per_atom": 21, "magnetic_order": "ferromagnetic", "kind_of_order_is_decided_in_this_method": false}, "notes_on_the_results": {"notes": ["The remaining notes are on the crystal's structure and ground state.", "The magnetic order is undecided, since the lowest states are too close to rank with confidence."]}, "run_times": {"this_property": ["Our DFT code, r²SCAN+rVV10 single point with Bader charges (12 atoms, 200 k-points, spin-polarised): 38 s on 16 vCPUs (Intel Xeon)."]}}